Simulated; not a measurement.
{"property": "core-level binding energies and their shifts (XPS)", "surface": "α-cristobalite SiO₂(101) with 2.4 OSiMe₃ and 2.4 OH per nm²", "species": "ZrCp(NMe2)3 ((cyclopentadienyl)tris(dimethylamido)zirconium), adsorbed whole. No atom of it is within bonding distance of the surface, and it has no ordinary hydrogen bond.", "structure_from": "r²SCAN+rVV10 in our DFT code relaxed it, after a search with a learned potential. It's the lowest structure found in which the adsorbate stays whole, and its reactions, which may lead lower, weren't searched for. In that functional it lies at -0.77 eV from the clean slab and the free adsorbate.", "series": ["Core levels after adsorption of compounds of Zr on α-cristobalite SiO₂(101) with 2.4 OSiMe₃ and 2.4 OH per nm², changing the ligands", "Core levels after adsorption of ZrCp(NMe2)3 on the metals, nitrides and oxides that meet in selective deposition, changing the surface", "Core levels after adsorption of ZrCp(NMe2)3 on α-cristobalite SiO₂(101), changing how the surface is ended"], "slab": "The slab was cut from the bulk crystal, with two sheets of tetrahedra. Its lowest layers are held at the bulk's places, and their cut bonds are capped with H. Its top was annealed with the learned potential PET-MAD-S 1.6, and r²SCAN+rVV10 then chose among several forms. SiMe₃ took the place of H in half of the silanols. Here its cell has 64 O, 36 Si, 71 H, 23 C, Zr and 3 N in all, on 1.63 nm², which makes 0.61 of the added species per nm². The groups are crowded, and this is one of several ways to place them.", "definition": "A binding energy is the energy that takes one electron out of that atom's core shell, with the other electrons relaxed and the nuclei held, as in the main line of an X-ray photoelectron spectrum (XPS). It counts from the clean face's vacuum level, with the substrate's own lines held where they are on the clean face, as spectra are aligned in practice. A measured spectrum counts from the sample's Fermi level, and so lies several eV lower, so it's the distances between the lines here, the substrate's included, that compare with one. A shift is this line less the other, so that a positive one is a higher binding energy. Its initial-state part is the change in the depth of the shell's Kohn–Sham level without a hole, and its final-state part is the rest, which is negative where the hole is better screened. Satellites, multiplets and vibrations are left out.", "method": "Plane-wave PAW DFT in VASP 6.6.1, in r²SCAN, HSE06 and PBEsol, all on that one structure, with a cutoff of 450 eV, real-space projectors, Gaussian smearing of 0.05 eV, the Γ point, and the Coulomb kernel cut off across the vacuum. The PAW files are O, Si_GW, H, C, Zr_sv and N_GW. Each energy is the difference of two self-consistent total energies, with and without the hole (ΔSCF). The hole is spherical and has no spin, and the rest of the core is frozen. The runs have no spin. The electron leaves the slab. Our own classical correction turns the thin slab, with a hole in every cell, into a thick solid with one hole. It treats the hole as a charge in a layered dielectric (after Komsa and Pasquarello, Phys. Rev. Lett. 110, 095505, 2013), whose permittivity is the slab's own answer to a field in r²SCAN. With a hole the bands' fillings are held, with few or no empty bands, so VASP's warnings of too few bands and of their order are expected. The energy is minimised until a step gains under 3 meV, or for at most 16 steps (twice, if those still gain over 30), in PBEsol from the ground state's orbitals, and then in each other functional from the last one's. That aims at the state which grows out of the ground state, though where the hole pulls an empty level down, electrons can drift into it. Charges are Bader's, from critic2, and count the hole's own. They're only a rough guide to a shift, since a hole makes its atom's basin swell, and the border between two atoms of one element moves easily. So a species' gain of Bader electrons overstates what the hole draws from the slab, most of all where its atom is bonded to the surface. A bond here is a distance within about 0.4 Å of the sum of two covalent radii.", "scale": "The calculation gives only differences, so each functional is made to match one measured line of each element, which no shift depends on: Zr 3d5/2 at 178.8 eV from the Fermi level in zirconium (as given by the X-Ray Data Booklet), with HSE06 made to match r²SCAN on ZrCl4 gas instead; N 1s at 405.52 eV in NH3 gas (as given by Jana and Herbert, 2023); C 1s at 290.84 eV in CH4 gas (as given by Wang and Chong, 2025); O 1s at 539.9 eV in H2O gas (as given by Ozaki et al., 2016); Si 2p3/2 at 107.1 eV in SiH4 gas (our estimate from the 107.3 eV that Ozaki et al., 2016 give for Si 2p, which we take for the doublet's centre). ", "known_errors": "Our lab check was on OH, water and small molecules on oxides, half of them on TiO₂. r²SCAN missed 14 measured shifts between two lines of one element in one sample by 0.30 eV on average, or 11% of their mean size (HSE06 by 0.31 eV and PBEsol by 0.29 eV), and by 1.1 at most, and had the right sign in 14 of the 14 of 0.2 eV or more. It missed 4 distances between lines of unlike elements by 0.34 eV on average, or 0.16% (HSE06 by 0.26 eV and PBEsol by 0.53 eV), and by 0.5 at most. That met our own marks. It had no case like this one, with such a species on this sort of substrate, so these values' errors may be larger. A transition metal's own line in a compound is less sure: r²SCAN missed 6 measured shifts of Ti, Cr, Fe and Co between gases by 0.45 eV on average, or 18% (HSE06 by 0.30 eV). The scale of Zr is set in a metallic crystal, and carries over to other materials less well. On such scales r²SCAN's binding energies of gases were off from measurements by -0.1 to +0.1 eV for Sn, -1.2 to -0.3 eV for Ti, -1.1 to -0.3 eV for Cr, +0.3 to +0.4 eV for Fe and +0.2 to +0.9 eV for Co (at most 0.3%), and no other element was tested. A distance between such a line and another element's has that error too, and shifts between like compounds should be surer. On the molecules by which we chose the PAW files, r²SCAN's shifts differed on average from those of all-electron PySCF, whose whole core relaxes, by 0.05 eV for Zr (2%; 4 molecules; 0.05 eV in the final-state part alone), 0.04 eV for N (1%; 8 molecules; 0.02 eV in the final-state part alone), 0.05 eV for C (1%; 10 molecules; 0.03 eV in the final-state part alone), 0.03 eV for O (2%; 8 molecules; 0.05 eV in the final-state part alone) and 0.18 eV for Si (7%; 6 molecules; 0.11 eV in the final-state part alone). In tests on a few insulators and semiconductors, a line moved by 0.03 eV on average and 0.16 at most with the holes twice as far apart, at the same coverage (21 holes, in PBEsol); by 0.03 eV on average and 0.10 at most with a thicker slab (9 holes, in PBEsol); by 0.01 eV on average and 0.08 at most with a finer k-mesh (15 holes, in PBEsol); by 0.03 eV on average and 0.13 at most with a cutoff of 600 eV and exact projectors (9 holes, in r²SCAN). Between our thin slabs of one compound, the distance of the substrate's own lines from each other varies by up to about 0.4 eV (0.7 in SrTiO₃). No shift of a surface species from a free molecule was checked against measurements, and such a one also has the error of the face's vacuum level. The lines are for this coverage, and include the field of the species in the other cells. In three PBEsol tests outside metals, a quarter of the coverage moved a line by 0.14 to 0.37 eV, or 14 to 27% of the species' change to the vacuum level. A line also depends on its structure: bonds 0.02 Å shorter moved one molecule's Hf 4f by 0.22 eV.", "substrate": {"about": "Its own lines are of a hole on one atom near the clean slab's middle, which is only 7 Å under its outermost atoms, moved by their initial-state shifts to the mean of that element's atoms there.", "binding_energy_eV": {"Si 2p3/2": {"r²SCAN": 107.84, "HSE06": 107.87, "PBEsol": 107.58}, "O 1s": {"r²SCAN": 537.27, "HSE06": 537.23, "PBEsol": 537.22}}, "electronic_permittivity_in_the_slab's_middle_in_r²SCAN": 2.2, "change_of_the_vacuum_level_from_the_clean_face's_in_r²SCAN_eV": 0.11}, "lines": [{"line": "Zr 3d5/2", "atom": "Zr1", "which_is": "Zr in ZrCp(NMe2)3 (which has no bond to the surface), bonded to 3 N and 5 C", "atoms_like_it_with_itself": 1, "bond_lengths_ang": {"N": [2.07, 2.07, 2.09], "C": [2.51, 2.54, 2.54, 2.6, 2.61]}, "height_over_the_clean_face's_outermost_heavy_atom_ang": 2.1, "binding_energy_eV": {"r²SCAN": 184.74, "HSE06": 184.67, "PBEsol": 184.43}, "shifts": [{"from": "free ZrCp(NMe2)3's Zr bonded to 3 N and 5 C", "eV": {"r²SCAN": -0.72, "HSE06": -0.73, "PBEsol": -0.76}, "initial-state_part_in_r²SCAN_eV": -0.12, "final-state_part_in_r²SCAN_eV": -0.6}], "in_r²SCAN": {"bader_charge_without_and_with_the_hole_e": [2.27, 2.14], "species'_gain_of_bader_electrons_with_the_hole": 0.05, "correction_for_the_hole's_images_already_included_eV": 2.49}}, {"line": "N 1s", "atom": "N2", "which_is": "N in ZrCp(NMe2)3 (which has no bond to the surface), bonded to 2 C and Zr", "atoms_like_it_with_itself": 3, "bond_lengths_ang": {"C": [1.44, 1.45], "Zr": [2.07]}, "height_over_the_clean_face's_outermost_heavy_atom_ang": 2.8, "binding_energy_eV": {"r²SCAN": 402.05, "HSE06": 402.07, "PBEsol": 402.21}, "shifts": [{"from": "free ZrCp(NMe2)3's N bonded to 2 C and Zr (the mean of 3 such atoms, at 402.79 eV in r²SCAN, which lie from 402.59 to 402.92)", "eV": {"r²SCAN": -0.74, "HSE06": -0.74, "PBEsol": -0.78}, "initial-state_part_in_r²SCAN_eV": -0.18, "final-state_part_in_r²SCAN_eV": -0.56}], "in_r²SCAN": {"bader_charge_without_and_with_the_hole_e": [-1.29, -1.21], "species'_gain_of_bader_electrons_with_the_hole": 0.05, "range_of_the_like_atoms'_initial-state_shifts_from_this_one_eV": [-0.04, 0.17], "correction_for_the_hole's_images_already_included_eV": 2.54}}, {"line": "C 1s", "atom": "C3", "which_is": "C in ZrCp(NMe2)3 (which has no bond to the surface), bonded to 3 H and N", "atoms_like_it_with_itself": 6, "bond_lengths_ang": {"H": [1.09, 1.1, 1.1], "N": [1.45]}, "height_over_the_clean_face's_outermost_heavy_atom_ang": 3.6, "binding_energy_eV": {"r²SCAN": 289.97, "HSE06": 289.99, "PBEsol": 289.93}, "shifts": [{"from": "free ZrCp(NMe2)3's C bonded to 3 H and N", "eV": {"r²SCAN": -0.84, "HSE06": -0.82, "PBEsol": -0.87}, "initial-state_part_in_r²SCAN_eV": -0.28, "final-state_part_in_r²SCAN_eV": -0.56}], "in_r²SCAN": {"bader_charge_without_and_with_the_hole_e": [0.4, -0.73], "species'_gain_of_bader_electrons_with_the_hole": 0.04, "range_of_the_like_atoms'_initial-state_shifts_from_this_one_eV": [-0.05, 0.17], "correction_for_the_hole's_images_already_included_eV": 2.59}}, {"line": "C 1s", "atom": "C4", "which_is": "C in ZrCp(NMe2)3 (which has no bond to the surface), bonded to H, 2 C and Zr", "atoms_like_it_with_itself": 5, "bond_lengths_ang": {"H": [1.08], "C": [1.41, 1.42], "Zr": [2.54]}, "height_over_the_clean_face's_outermost_heavy_atom_ang": 1.8, "binding_energy_eV": {"r²SCAN": 289.11, "HSE06": 289.23, "PBEsol": 289.14}, "shifts": [{"from": "free ZrCp(NMe2)3's C bonded to H, 2 C and Zr", "eV": {"r²SCAN": -0.72, "HSE06": -0.72, "PBEsol": -0.75}, "initial-state_part_in_r²SCAN_eV": -0.09, "final-state_part_in_r²SCAN_eV": -0.63}], "in_r²SCAN": {"bader_charge_without_and_with_the_hole_e": [-0.1, -1.27], "species'_gain_of_bader_electrons_with_the_hole": 0.04, "range_of_the_like_atoms'_initial-state_shifts_from_this_one_eV": [-0.04, 0.04], "correction_for_the_hole's_images_already_included_eV": 2.48}}], "agreement_of_the_functionals": {"shifts_whose_sign_they_agree_on": 4, "shifts_whose_sign_they_disagree_on": 0, "their_mean_span": "0.04 eV, or 5% of the shifts' mean size"}, "clean_face's_top_atoms'_binding_energies_in_r²SCAN_eV": ["C bonded to 3 H and Si, 0.0 Å deep: 289.00", "C bonded to 3 H and Si, 0.8 Å deep: 288.84", "C bonded to 3 H and Si, 1.9 Å deep: 288.60"], "structure": {"about": "In Å, with z along the outward normal. The atoms with lines are numbered, and the rest of the species and the slab's nearest atoms follow.", "cell_ang": [[12.857, 0.0, 0.0], [-2.052, 12.692, 0.0], [0.0, 0.0, 26.0]], "atoms": ["Zr1 0.00 0.00 0.00", "N2 0.17 -1.92 0.76", "C3 1.91 2.15 1.52", "C4 -2.50 0.39 -0.25", "C -1.93 1.57 -0.78", "C -1.28 2.25 0.27", "C -1.45 1.50 1.45", "C -2.21 0.35 1.14", "H -3.06 -0.36 -0.80", "H -1.98 1.88 -1.81", "H -0.74 3.18 0.17", "H -1.05 1.75 2.43", "H -2.50 -0.43 1.83", "C 1.68 -0.75 -2.26", "N 0.31 -0.33 -2.02", "C -0.38 -0.12 -3.27", "H 1.72 -1.70 -2.81", "H 2.23 -0.02 -2.86", "H 2.23 -0.89 -1.32", "H -0.36 -1.02 -3.89", "H 0.08 0.69 -3.86", "H -1.43 0.16 -3.11", "C 0.19 -2.06 2.20", "C 0.17 -3.20 0.10", "H -0.70 -2.60 2.57", "H 1.07 -2.62 2.53", "H 0.22 -1.09 2.69", "H 1.06 -3.79 0.38", "H -0.71 -3.80 0.35", "H 0.18 -3.06 -0.99", "C 2.84 0.02 1.13", "N 1.66 0.85 0.94", "H 3.14 -0.01 2.19", "H 3.71 0.41 0.57", "H 2.66 -1.01 0.82", "H 2.09 2.08 2.61", "H 2.81 2.62 1.09", "H 1.08 2.83 1.37", "H -0.02 -3.14 -3.15", "H 4.35 0.34 -2.18", "H -0.21 2.78 -3.02", "H 2.33 1.93 -1.67", "H 1.81 -0.01 -5.28", "H 2.77 3.53 -1.10", "H -2.32 -2.25 -2.27", "H -1.95 -3.95 -1.98", "H -4.40 1.40 -2.33", "H -0.59 -5.80 -1.24", "H 0.01 4.24 -2.04", "H -4.28 -0.20 -3.06", "H 5.66 0.88 -1.13", "O 2.23 -0.86 -5.44", "H 2.22 -4.56 -1.98", "H 0.65 -3.45 -4.74", "H -3.23 -3.17 -1.06", "O -1.67 2.29 -5.42", "C -0.03 -3.85 -3.98", "H -1.03 -3.85 -4.40", "H -4.11 1.25 -4.06", "O -1.69 -2.18 -6.40", "C 2.83 2.85 -1.96", "O -0.77 0.27 -6.77"]}, "run_times": ["the ground state of a slab in VASP, in PBEsol and then r²SCAN and then HSE06, with its answer to a field (198 atoms): 1,912 s on 16 vCPUs (AMD EPYC).", "a core hole of a slab in VASP, in PBEsol and then r²SCAN and then HSE06, 4 runs (198 atoms): 975 to 1,476 s each on 16 vCPUs (AMD EPYC)."]}